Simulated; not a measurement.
{"formula": "PtS2", "space_group": "P-3m1", "property": "the optical frequencies, with the atoms that move in each", "method": {"name": "lattice dynamics at Γ, starting from the crystal as relaxed in r²SCAN+D4", "program": "our DFT code", "run_in": "r²SCAN+D4", "as_run": ["Our DFT code calculated the vibrations at Γ from displacements in r²SCAN+D4, for the relaxed crystal."], "in_general": "The harmonic frequencies at the zone centre of the primitive cell are calculated in the ground state's own method and magnetic order, for a metal or an insulator. They leave out the longitudinal shift, anharmonicity and the rest of the zone, so they can't show that a crystal is stable. Against 15 or more crystals' measurements, r²SCAN's and HSE06's highest frequency was typically 2 or 3% off, more if soft. Our DFT code gives the force constants, or VASP the forces on displaced atoms, from which our own scripts take them. The scripts impose the crystal's symmetry and the acoustic sum rule, and find the modes."}, "notes": ["Our DFT code calculated the vibrations at Γ from displacements in r²SCAN+D4, for the relaxed crystal."], "structure": {"cell": {"a": 3.551, "c": 5.202}, "sites": [["Pt", "1a", 0, 0, 0], ["S", "2d", "1/3", "2/3", 0.2356]], "relaxed_in": "r²SCAN+D4", "starting_structure": "a measured one from the Crystallography Open Database"}, "values": {"lowest_optical_vibration_at_Γ_in_cm⁻¹": 305, "highest_vibration_at_Γ_without_the_longitudinal_shift_in_cm⁻¹": 344}, "notes_on_the_results": {"notes": ["Optical vibrations at Γ in cm⁻¹, each with the element that has the largest share of its kinetic energy: 305 (×2, 100% S), 311 (×2, 75% S), 328 (75% S), 344 (100% S). In a polar crystal these are the transverse frequencies.", "Each element's frequency in cm⁻¹, if one of its atoms moved in every primitive cell, all in step, with the other atoms held, as a root mean square over sites and directions: Pt 158 and S 298. That leaves out the forces between an atom and its own copies, the nearest 3.6 Å away, so an atom that moved alone could be far faster. The root mean square of all the frequencies at Γ, with the three acoustic ones as zero, is 260 cm⁻¹."]}, "run_times": {"this_calculation": ["Our DFT code, r²SCAN+D4 finite-difference Γ-point phonons with their ground state (3 atoms, 450 k-points): 20 s on 4 vCPUs (Intel Xeon)."]}}